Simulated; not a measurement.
{"material": "amorphous Ga₀.₆Ti₀.₄O₁.₄₆N₀.₁₆ on 4H-SiC", "family": "amorphous insulators on GaN and silicon carbide", "design": {"channel": "4H-SiC", "host": "Ga", "guest": "Ti", "share": 0.4, "nitrogen": 0.1}, "what": "one periodic stack of amorphous Ga₀.₆Ti₀.₄O₁.₄₆N₀.₁₆ and 4H-SiC(0001), with two interfaces", "formula": "Ga24Ti16C120H24N8O68Si120", "method": "Quenched from the melt with the learned potential PET-MAD, and partly relaxed in r²SCAN with the channel's inner planes held. The barriers use this stack's line-up, HSE06 edges for the channel, and dielectric-dependent PBE0 edges for the vibrating glass. The channel is two mirrored halves, whose backs are capped with hydrogen and face each other across a gap.", "check_against_measurements": {"summary": "Barriers for holes were compared with 18 photoemission values from three groups, mostly of simple oxides on GaN. A change of insulator within one group's values was 0.63 eV off, against 1.03 eV for predicting no change, but among the metal oxides alone it was hardly better than predicting no change. Barriers for electrons failed the same check (1.6 eV off, no better than no change), and oxynitrides, the interface's own dipole and the other properties are unchecked.", "properties": {"barrier for holes": {"bar": "missed, with an error in a change of 0.63 eV, where 0.5 was allowed and predicting no change gives 1.03", "least_change_taken_as_resolved": "0.65 eV"}}, "failed": {"barrier for electrons": "an error in a change of 1.63 eV, against a bar of 0.50 and 1.60 for predicting no change"}}, "known_limit": "Against 12 measured cases on GaN and SiC, ten of this method's conduction edges were within about 0.8 eV, as often high as low. MgO's was about 3 eV too low, and that of an oxide of Al and Ti 1.5 eV too high. So a change in the barrier for electrons between insulators was no better than predicting none.", "caveats": ["By our own rule, a cell is partly crystallised if its cations' strongest Bragg peak is over half a perfect crystal's. Glassy ones have 0.15 to 0.4 of it, and some lie between.", "The hybrid's gaps of these glasses can miss those of real films by about 2 eV either way. Silica's is 9.9 eV against a measured 8.9 (Afanas'ev and Stesmans, 2000), and MgO's barriers on GaN are 2.3 eV for holes and 0.1 for electrons, against a measured 1.2 and 2.8 (Supardan and colleagues, 2019)."], "quench_ps": 14.1, "partly_crystallised": false, "strongest_bragg_peak_of_the_cations": 0.328, "barriers_ev": {"electrons": -0.293, "holes": 2.003}, "r2scan_gap_at_one_k_point_ev": 1.729, "largest_force_left_ev_angstrom": 0.082, "structure_from_learned_potential": {"lattice_angstrom": [[9.228, 5.328, 0.0], [-9.228, 5.328, 0.0], [0.0, 0.0, 44.62]], "sites_fractional": [["Si", 0.9992, 0.5014, 0.6138], ["Si", 0.1645, 0.8356, 0.614], ["Si", 0.0013, 0.0026, 0.6165], ["Si", 0.1674, 0.3366, 0.6152], ["Si", 0.3355, 0.6723, 0.6138], ["Si", 0.3305, 0.1707, 0.6161], ["Si", 0.5005, 0.5055, 0.6143], ["Si", 0.6666, 0.8375, 0.613], ["Si", 0.4993, 0.0032, 0.614], ["Si", 0.6654, 0.3371, 0.6152], ["Si", 0.8302, 0.666, 0.6132], ["Si", 0.837, 0.1709, 0.6149], ["C", 0.1666, 0.6695, 0.6005], ["C", 0.3319, 0.0037, 0.6005], ["C", 0.1655, 0.169, 0.6008], ["C", 0.3329, 0.5036, 0.6004], ["C", 0.5002, 0.838, 0.5992], ["C", 0.4985, 0.336, 0.6009], ["C", 0.6661, 0.6697, 0.5993], ["C", 0.8359, 0.0034, 0.6009], ["C", 0.6681, 0.1705, 0.6014], ["C", 0.832, 0.4999, 0.5999], ["C", 0.9982, 0.8351, 0.6008], ["C", 0.0019, 0.3366, 0.6002], ["Si", 0.1668, 0.6672, 0.5579], ["Si", 0.3329, 0.0009, 0.5581], ["Si", 0.1664, 0.1667, 0.5584], ["Si", 0.333, 0.5003, 0.558], ["Si", 0.4999, 0.8341, 0.5574], ["Si", 0.4994, 0.3334, 0.5583], ["Si", 0.6663, 0.6668, 0.5575], ["Si", 0.8344, 0.0009, 0.5582], ["Si", 0.6669, 0.1676, 0.5583], ["Si", 0.8327, 0.4994, 0.5577], ["Si", 0.9997, 0.8341, 0.5581], ["Si", 0.0005, 0.3337, 0.558], ["C", 0.1667, 0.5, 0.5438], ["C", 0.3333, 0.8333, 0.5438], ["C", 0.1667, 1.0, 0.5438], ["C", 0.3333, 0.3333, 0.5438], ["C", 0.5, 0.6667, 0.5438], ["C", 0.5, 0.1667, 0.5438], ["C", 0.6667, 0.5, 0.5438], ["C", 0.8333, 0.8333, 0.5438], ["C", 0.6667, 1.0, 0.5438], ["C", 0.8333, 0.3333, 0.5438], ["C", 0.0, 0.6667, 0.5438], ["C", 0.0, 0.1667, 0.5438], ["Si", 0.1667, 0.5, 0.5013], ["Si", 0.3333, 0.8333, 0.5013], ["Si", 0.1667, 1.0, 0.5013], ["Si", 0.3333, 0.3333, 0.5013], ["Si", 0.5, 0.6667, 0.5013], ["Si", 0.5, 0.1667, 0.5013], ["Si", 0.6667, 0.5, 0.5013], ["Si", 0.8333, 0.8333, 0.5013], ["Si", 0.6667, 1.0, 0.5013], ["Si", 0.8333, 0.3333, 0.5013], ["Si", 0.0, 0.6667, 0.5013], ["Si", 0.0, 0.1667, 0.5013], ["C", 0.1667, 0.6667, 0.4872], ["C", 0.3333, 0.0, 0.4872], ["C", 0.1667, 0.1667, 0.4872], ["C", 0.3333, 0.5, 0.4872], ["C", 0.5, 0.8333, 0.4872], ["C", 0.5, 0.3333, 0.4872], ["C", 0.6667, 0.6667, 0.4872], ["C", 0.8333, 0.0, 0.4872], ["C", 0.6667, 0.1667, 0.4872], ["C", 0.8333, 0.5, 0.4872], ["C", 0.0, 0.8333, 0.4872], ["C", 0.0, 0.3333, 0.4872], ["Si", 0.1667, 0.6667, 0.4449], ["Si", 0.3333, 0.0, 0.4449], ["Si", 0.1667, 0.1667, 0.4449], ["Si", 0.3333, 0.5, 0.4449], ["Si", 0.5, 0.8333, 0.4449], ["Si", 0.5, 0.3333, 0.4449], ["Si", 0.6667, 0.6667, 0.4449], ["Si", 0.8333, 0.0, 0.4449], ["Si", 0.6667, 0.1667, 0.4449], ["Si", 0.8333, 0.5, 0.4449], ["Si", 0.0, 0.8333, 0.4449], ["Si", 0.0, 0.3333, 0.4449], ["C", 1.0, 0.5, 0.4309], ["C", 0.1667, 0.8333, 0.4309], ["C", 0.0, 0.0, 0.4309], ["C", 0.1667, 0.3333, 0.4309], ["C", 0.3333, 0.6667, 0.4309], ["C", 0.3333, 0.1667, 0.4309], ["C", 0.5, 0.5, 0.4309], ["C", 0.6667, 0.8333, 0.4309], ["C", 0.5, 1.0, 0.4309], ["C", 0.6667, 0.3333, 0.4309], ["C", 0.8333, 0.6667, 0.4309], ["C", 0.8333, 0.1667, 0.4309], ["Si", 1.0, 0.5, 0.3885], ["Si", 0.1667, 0.8333, 0.3885], ["Si", 0.0, 0.0, 0.3885], ["Si", 0.1667, 0.3333, 0.3885], ["Si", 0.3333, 0.6667, 0.3885], ["Si", 0.3333, 0.1667, 0.3885], ["Si", 0.5, 0.5, 0.3885], ["Si", 0.6667, 0.8333, 0.3885], ["Si", 0.5, 1.0, 0.3885], ["Si", 0.6667, 0.3333, 0.3885], ["Si", 0.8333, 0.6667, 0.3885], ["Si", 0.8333, 0.1667, 0.3885], ["C", 0.1667, 0.6667, 0.3743], ["C", 0.3333, 0.0, 0.3743], ["C", 0.1667, 0.1667, 0.3743], ["C", 0.3333, 0.5, 0.3743], ["C", 0.5, 0.8333, 0.3743], ["C", 0.5, 0.3333, 0.3743], ["C", 0.6667, 0.6667, 0.3743], ["C", 0.8333, 0.0, 0.3743], ["C", 0.6667, 0.1667, 0.3743], ["C", 0.8333, 0.5, 0.3743], ["C", 0.0, 0.8333, 0.3743], ["C", 0.0, 0.3333, 0.3743], ["H", 0.1667, 0.6667, 0.3503], ["H", 0.3333, 0.0, 0.3503], ["H", 0.1667, 0.1667, 0.3503], ["H", 0.3333, 0.5, 0.3503], ["H", 0.5, 0.8333, 0.3503], ["H", 0.5, 0.3333, 0.3503], ["H", 0.6667, 0.6667, 0.3503], ["H", 0.8333, 0.0, 0.3503], ["H", 0.6667, 0.1667, 0.3503], ["H", 0.8333, 0.5, 0.3503], ["H", 0.0, 0.8333, 0.3503], ["H", 0.0, 0.3333, 0.3503], ["Si", 0.0018, 0.5018, 0.9995], ["Si", 0.1691, 0.8358, 0.9993], ["Si", 0.0002, 0.9964, 0.0003], ["Si", 0.1673, 0.3328, 0.9995], ["Si", 0.335, 0.6712, 0.0], ["Si", 0.3358, 0.1692, 0.0015], ["Si", 0.4994, 0.4998, 0.0008], ["Si", 0.6655, 0.8333, 0.002], ["Si", 0.503, 0.0032, 0.9991], ["Si", 0.6685, 0.335, 0.9985], ["Si", 0.8318, 0.666, 0.9995], ["Si", 0.841, 0.1714, 0.998], ["C", 0.1688, 0.6701, 0.0137], ["C", 0.3353, 0.0016, 0.0141], ["C", 0.1659, 0.1651, 0.0141], ["C", 0.3331, 0.5017, 0.0136], ["C", 0.5006, 0.8364, 0.0145], ["C", 0.5015, 0.3348, 0.0145], ["C", 0.6662, 0.666, 0.0147], ["C", 0.8354, 0.0008, 0.0135], ["C", 0.6707, 0.1686, 0.0127], ["C", 0.8334, 0.5009, 0.0134], ["C", 0.0004, 0.8312, 0.0137], ["C", 0.0035, 0.3358, 0.014], ["Si", 0.1671, 0.6674, 0.0561], ["Si", 0.3337, 0.0001, 0.0563], ["Si", 0.1661, 0.1662, 0.0565], ["Si", 0.3329, 0.5003, 0.0563], ["Si", 0.4999, 0.8341, 0.0566], ["Si", 0.5007, 0.3336, 0.0565], ["Si", 0.6667, 0.6661, 0.0567], ["Si", 0.834, 0.0007, 0.0562], ["Si", 0.6677, 0.1672, 0.0555], ["Si", 0.8332, 0.5, 0.0559], ["Si", 0.0001, 0.8326, 0.0563], ["Si", 0.0005, 0.3338, 0.0561], ["C", 0.1667, 0.5, 0.0704], ["C", 0.3333, 0.8333, 0.0704], ["C", 0.1667, 1.0, 0.0704], ["C", 0.3333, 0.3333, 0.0704], ["C", 0.5, 0.6667, 0.0704], ["C", 0.5, 0.1667, 0.0704], ["C", 0.6667, 0.5, 0.0704], ["C", 0.8333, 0.8333, 0.0704], ["C", 0.6667, 1.0, 0.0704], ["C", 0.8333, 0.3333, 0.0704], ["C", 0.0, 0.6667, 0.0704], ["C", 0.0, 0.1667, 0.0704], ["Si", 0.1667, 0.5, 0.1129], ["Si", 0.3333, 0.8333, 0.1129], ["Si", 0.1667, 1.0, 0.1129], ["Si", 0.3333, 0.3333, 0.1129], ["Si", 0.5, 0.6667, 0.1129], ["Si", 0.5, 0.1667, 0.1129], ["Si", 0.6667, 0.5, 0.1129], ["Si", 0.8333, 0.8333, 0.1129], ["Si", 0.6667, 1.0, 0.1129], ["Si", 0.8333, 0.3333, 0.1129], ["Si", 0.0, 0.6667, 0.1129], ["Si", 0.0, 0.1667, 0.1129], ["C", 0.1667, 0.6667, 0.127], ["C", 0.3333, 0.0, 0.127], ["C", 0.1667, 0.1667, 0.127], ["C", 0.3333, 0.5, 0.127], ["C", 0.5, 0.8333, 0.127], ["C", 0.5, 0.3333, 0.127], ["C", 0.6667, 0.6667, 0.127], ["C", 0.8333, 0.0, 0.127], ["C", 0.6667, 0.1667, 0.127], ["C", 0.8333, 0.5, 0.127], ["C", 0.0, 0.8333, 0.127], ["C", 0.0, 0.3333, 0.127], ["Si", 0.1667, 0.6667, 0.1693], ["Si", 0.3333, 0.0, 0.1693], ["Si", 0.1667, 0.1667, 0.1693], ["Si", 0.3333, 0.5, 0.1693], ["Si", 0.5, 0.8333, 0.1693], ["Si", 0.5, 0.3333, 0.1693], ["Si", 0.6667, 0.6667, 0.1693], ["Si", 0.8333, 0.0, 0.1693], ["Si", 0.6667, 0.1667, 0.1693], ["Si", 0.8333, 0.5, 0.1693], ["Si", 0.0, 0.8333, 0.1693], ["Si", 0.0, 0.3333, 0.1693], ["C", 1.0, 0.5, 0.1833], ["C", 0.1667, 0.8333, 0.1833], ["C", 0.0, 0.0, 0.1833], ["C", 0.1667, 0.3333, 0.1833], ["C", 0.3333, 0.6667, 0.1833], ["C", 0.3333, 0.1667, 0.1833], ["C", 0.5, 0.5, 0.1833], ["C", 0.6667, 0.8333, 0.1833], ["C", 0.5, 1.0, 0.1833], ["C", 0.6667, 0.3333, 0.1833], ["C", 0.8333, 0.6667, 0.1833], ["C", 0.8333, 0.1667, 0.1833], ["Si", 1.0, 0.5, 0.2257], ["Si", 0.1667, 0.8333, 0.2257], ["Si", 0.0, 0.0, 0.2257], ["Si", 0.1667, 0.3333, 0.2257], ["Si", 0.3333, 0.6667, 0.2257], ["Si", 0.3333, 0.1667, 0.2257], ["Si", 0.5, 0.5, 0.2257], ["Si", 0.6667, 0.8333, 0.2257], ["Si", 0.5, 1.0, 0.2257], ["Si", 0.6667, 0.3333, 0.2257], ["Si", 0.8333, 0.6667, 0.2257], ["Si", 0.8333, 0.1667, 0.2257], ["C", 0.1667, 0.6667, 0.2399], ["C", 0.3333, 0.0, 0.2399], ["C", 0.1667, 0.1667, 0.2399], ["C", 0.3333, 0.5, 0.2399], ["C", 0.5, 0.8333, 0.2399], ["C", 0.5, 0.3333, 0.2399], ["C", 0.6667, 0.6667, 0.2399], ["C", 0.8333, 0.0, 0.2399], ["C", 0.6667, 0.1667, 0.2399], ["C", 0.8333, 0.5, 0.2399], ["C", 0.0, 0.8333, 0.2399], ["C", 0.0, 0.3333, 0.2399], ["H", 0.1667, 0.6667, 0.2638], ["H", 0.3333, 0.0, 0.2638], ["H", 0.1667, 0.1667, 0.2638], ["H", 0.3333, 0.5, 0.2638], ["H", 0.5, 0.8333, 0.2638], ["H", 0.5, 0.3333, 0.2638], ["H", 0.6667, 0.6667, 0.2638], ["H", 0.8333, 0.0, 0.2638], ["H", 0.6667, 0.1667, 0.2638], ["H", 0.8333, 0.5, 0.2638], ["H", 0.0, 0.8333, 0.2638], ["H", 0.0, 0.3333, 0.2638], ["Ga", 0.5033, 0.2665, 0.7365], ["Ti", 0.1333, 0.1319, 0.74], ["O", 0.6581, 0.8218, 0.9654], ["Ti", 0.5281, 0.6923, 0.6751], ["O", 0.1622, 0.2319, 0.7032], ["Ti", 0.2758, 0.1282, 0.815], ["O", 0.8284, 0.6456, 0.7974], ["O", 0.3654, 0.166, 0.8573], ["Ti", 0.9732, 0.1993, 0.6834], ["Ti", 0.2762, 0.873, 0.7743], ["O", 0.3494, 0.6907, 0.6505], ["N", 0.9699, 0.3514, 0.7087], ["O", 0.4998, 0.8346, 0.8093], ["O", 0.3748, 0.5394, 0.7004], ["O", 0.4111, 0.0586, 0.7521], ["O", 0.2545, 0.3565, 0.8651], ["Ga", 0.0459, 0.3916, 0.8189], ["O", 0.8562, 0.1792, 0.6512], ["O", 0.3534, 0.6348, 0.8601], ["O", 0.8359, 0.5097, 0.9123], ["Ga", 0.0205, 0.3628, 0.749], ["O", 0.8564, 0.04, 0.7039], ["O", 0.3884, 0.3312, 0.8074], ["O", 0.6855, 0.9291, 0.8673], ["Ti", 0.3402, 0.3412, 0.9336], ["O", 0.0607, 0.4853, 0.8529], ["O", 0.179, 0.8507, 0.9621], ["O", 0.3772, 0.9023, 0.8628], ["O", 0.2265, 0.485, 0.7506], ["N", 0.4977, 0.8138, 0.9131], ["Ga", 0.8439, 0.8673, 0.7136], ["O", 0.4986, 0.3576, 0.699], ["Ti", 0.6025, 0.8356, 0.7764], ["Ti", 0.4965, 0.6694, 0.9369], ["Ga", 0.4902, 0.1624, 0.6729], ["N", 0.7777, 0.9078, 0.8068], ["N", 0.6604, 0.3396, 0.9604], ["O", 0.6684, 0.6828, 0.9184], ["O", 0.5194, 0.6085, 0.7746], ["O", 0.326, 0.9821, 0.6958], ["Ga", 0.1658, 0.9978, 0.6757], ["O", 0.1033, 0.0712, 0.8386], ["O", 0.1635, 0.8368, 0.6513], ["O", 0.0122, 0.004, 0.6535], ["O", 0.4976, 0.3396, 0.9173], ["Ti", 0.3432, 0.4369, 0.7748], ["O", 0.3367, 0.175, 0.9643], ["Ga", 0.3189, 0.8276, 0.6733], ["O", 0.1866, 0.7225, 0.8079], ["Ti", 0.5102, 0.9926, 0.7272], ["O", 0.8186, 0.6706, 0.9624], ["O", 0.6888, 0.6946, 0.696], ["O", 0.6439, 0.4186, 0.7569], ["O", 0.1296, 0.0572, 0.7826], ["Ti", 0.6914, 0.4947, 0.9341], ["O", 0.178, 0.6716, 0.9127], ["O", 0.8319, 0.5367, 0.7023], ["Ga", 0.6758, 0.9981, 0.9058], ["Ti", 0.3389, 0.3663, 0.6791], ["Ga", 0.999, 0.631, 0.7891], ["O", 0.6533, 0.8311, 0.6493], ["O", 0.3377, 0.0032, 0.9184], ["Ti", 0.9892, 0.516, 0.6904], ["O", 0.4906, 0.0042, 0.6508], ["O", 0.9998, 0.9791, 0.9625], ["N", 0.4986, 0.5179, 0.653], ["N", 0.3279, 0.1759, 0.6554], ["O", 0.5923, 0.1739, 0.7095], ["O", 0.3782, 0.7932, 0.7542], ["O", 0.0102, 0.5106, 0.9641], ["O", 0.6535, 0.3393, 0.6526], ["O", 0.9244, 0.1895, 0.8206], ["Ga", 0.9986, 0.5059, 0.9241], ["O", 0.1723, 0.336, 0.6522], ["Ga", 0.977, 0.0631, 0.8024], ["O", 0.6301, 0.1316, 0.839], ["O", 0.9774, 0.4441, 0.7835], ["Ga", 0.5508, 0.7317, 0.8738], ["Ga", 0.0065, 0.1988, 0.934], ["O", 0.9959, 0.5, 0.6504], ["Ga", 0.1905, 0.019, 0.9405], ["N", 0.5898, 0.6113, 0.8487], ["Ga", 0.2006, 0.1664, 0.874], ["Ga", 0.7267, 0.033, 0.8313], ["Ga", 0.7344, 0.7202, 0.8219], ["Ga", 0.3098, 0.6449, 0.7238], ["O", 0.0962, 0.7736, 0.7605], ["O", 0.6137, 0.1331, 0.9027], ["O", 0.2468, 0.4572, 0.808], ["Ti", 0.4895, 0.0897, 0.8656], ["O", 0.3335, 0.004, 0.8074], ["O", 0.469, 0.8228, 0.7008], ["O", 0.175, 0.3197, 0.9629], ["O", 0.0401, 0.3644, 0.9104], ["O", 0.6467, 0.9919, 0.7534], ["Ti", 0.6896, 0.5229, 0.6782], ["Ga", 0.528, 0.1682, 0.9373], ["Ga", 0.3979, 0.4692, 0.8375], ["O", 0.8128, 0.643, 0.6493], ["O", 0.8642, 0.1796, 0.9623], ["Ga", 0.184, 0.4755, 0.8805], ["O", 0.3267, 0.2755, 0.7497], ["N", 0.168, 0.1595, 0.9158], ["Ti", 0.3253, 0.8217, 0.9306], ["O", 0.8472, 0.0106, 0.9186], ["O", 0.0525, 0.9552, 0.7149], ["O", 0.3515, 0.6912, 0.963], ["O", 0.4965, 0.0032, 0.9623], ["O", 0.3543, 0.5056, 0.9162], ["Ga", 0.3315, 0.7615, 0.8345], ["O", 0.02, 0.1924, 0.7603], ["Ga", 0.7004, 0.6034, 0.7616], ["O", 0.4911, 0.4981, 0.9637], ["O", 0.7598, 0.7922, 0.7509], ["O", 0.1743, 0.6647, 0.701], ["Ga", 0.8147, 0.8446, 0.9415]]}, "structure_after_r2scan": {"lattice_angstrom": [[9.228, 5.328, 0.0], [-9.228, 5.328, 0.0], [0.0, 0.0, 44.62]], "sites_fractional": [["Si", 0.9976, 0.4988, 0.6132], ["Si", 0.1632, 0.8334, 0.6135], ["Si", 0.9999, 0.0007, 0.6161], ["Si", 0.166, 0.3338, 0.6147], ["Si", 0.334, 0.6696, 0.6133], ["Si", 0.3296, 0.1673, 0.616], ["Si", 0.4989, 0.5033, 0.614], ["Si", 0.6647, 0.8346, 0.613], ["Si", 0.4981, 0.0004, 0.6138], ["Si", 0.6641, 0.3346, 0.6148], ["Si", 0.8287, 0.6637, 0.6132], ["Si", 0.8355, 0.168, 0.6148], ["C", 0.1653, 0.6673, 0.6003], ["C", 0.3311, 0.0012, 0.6003], ["C", 0.1648, 0.1668, 0.6007], ["C", 0.3314, 0.5012, 0.6003], ["C", 0.4992, 0.8357, 0.5992], ["C", 0.4976, 0.334, 0.6009], ["C", 0.6651, 0.6679, 0.5994], ["C", 0.8339, 0.0007, 0.6009], ["C", 0.667, 0.1683, 0.6014], ["C", 0.8309, 0.4983, 0.5998], ["C", 0.9967, 0.8331, 0.6008], ["C", 0.0004, 0.3339, 0.6001], ["Si", 0.1666, 0.6668, 0.5578], ["Si", 0.3328, 0.0006, 0.558], ["Si", 0.1664, 0.1665, 0.5583], ["Si", 0.3329, 0.4999, 0.5579], ["Si", 0.4998, 0.8339, 0.5574], ["Si", 0.4992, 0.3331, 0.5582], ["Si", 0.6662, 0.6666, 0.5575], ["Si", 0.834, 0.0002, 0.5582], ["Si", 0.6669, 0.1671, 0.5583], ["Si", 0.8324, 0.4991, 0.5576], ["Si", 0.9993, 0.8336, 0.5581], ["Si", 0.0003, 0.3331, 0.5579], ["C", 0.1667, 0.5, 0.5438], ["C", 0.3333, 0.8333, 0.5438], ["C", 0.1667, 1.0, 0.5438], ["C", 0.3333, 0.3333, 0.5438], ["C", 0.5, 0.6667, 0.5438], ["C", 0.5, 0.1667, 0.5438], ["C", 0.6667, 0.5, 0.5438], ["C", 0.8333, 0.8333, 0.5438], ["C", 0.6667, 1.0, 0.5438], ["C", 0.8333, 0.3333, 0.5438], ["C", 0.0, 0.6667, 0.5438], ["C", 0.0, 0.1667, 0.5438], ["Si", 0.1667, 0.5, 0.5013], ["Si", 0.3333, 0.8333, 0.5013], ["Si", 0.1667, 1.0, 0.5013], ["Si", 0.3333, 0.3333, 0.5013], ["Si", 0.5, 0.6667, 0.5013], ["Si", 0.5, 0.1667, 0.5013], ["Si", 0.6667, 0.5, 0.5013], ["Si", 0.8333, 0.8333, 0.5013], ["Si", 0.6667, 1.0, 0.5013], ["Si", 0.8333, 0.3333, 0.5013], ["Si", 0.0, 0.6667, 0.5013], ["Si", 0.0, 0.1667, 0.5013], ["C", 0.1667, 0.6667, 0.4872], ["C", 0.3333, 0.0, 0.4872], ["C", 0.1667, 0.1667, 0.4872], ["C", 0.3333, 0.5, 0.4872], ["C", 0.5, 0.8333, 0.4872], ["C", 0.5, 0.3333, 0.4872], ["C", 0.6667, 0.6667, 0.4872], ["C", 0.8333, 0.0, 0.4872], ["C", 0.6667, 0.1667, 0.4872], ["C", 0.8333, 0.5, 0.4872], ["C", 0.0, 0.8333, 0.4872], ["C", 0.0, 0.3333, 0.4872], ["Si", 0.1667, 0.6667, 0.4449], ["Si", 0.3333, 0.0, 0.4449], ["Si", 0.1667, 0.1667, 0.4449], ["Si", 0.3333, 0.5, 0.4449], ["Si", 0.5, 0.8333, 0.4449], ["Si", 0.5, 0.3333, 0.4449], ["Si", 0.6667, 0.6667, 0.4449], ["Si", 0.8333, 0.0, 0.4449], ["Si", 0.6667, 0.1667, 0.4449], ["Si", 0.8333, 0.5, 0.4449], ["Si", 0.0, 0.8333, 0.4449], ["Si", 0.0, 0.3333, 0.4449], ["C", 1.0, 0.5, 0.4309], ["C", 0.1667, 0.8333, 0.4309], ["C", 0.0, 0.0, 0.4309], ["C", 0.1667, 0.3333, 0.4309], ["C", 0.3333, 0.6667, 0.4309], ["C", 0.3333, 0.1667, 0.4309], ["C", 0.5, 0.5, 0.4309], ["C", 0.6667, 0.8333, 0.4309], ["C", 0.5, 1.0, 0.4309], ["C", 0.6667, 0.3333, 0.4309], ["C", 0.8333, 0.6667, 0.4309], ["C", 0.8333, 0.1667, 0.4309], ["Si", 1.0, 0.5, 0.3885], ["Si", 0.1667, 0.8333, 0.3885], ["Si", 0.0, 0.0, 0.3885], ["Si", 0.1667, 0.3333, 0.3885], ["Si", 0.3333, 0.6667, 0.3885], ["Si", 0.3333, 0.1667, 0.3885], ["Si", 0.5, 0.5, 0.3885], ["Si", 0.6667, 0.8333, 0.3885], ["Si", 0.5, 1.0, 0.3885], ["Si", 0.6667, 0.3333, 0.3885], ["Si", 0.8333, 0.6667, 0.3885], ["Si", 0.8333, 0.1667, 0.3885], ["C", 0.1667, 0.6667, 0.3743], ["C", 0.3333, 0.0, 0.3743], ["C", 0.1667, 0.1667, 0.3743], ["C", 0.3333, 0.5, 0.3743], ["C", 0.5, 0.8333, 0.3743], ["C", 0.5, 0.3333, 0.3743], ["C", 0.6667, 0.6667, 0.3743], ["C", 0.8333, 0.0, 0.3743], ["C", 0.6667, 0.1667, 0.3743], ["C", 0.8333, 0.5, 0.3743], ["C", 0.0, 0.8333, 0.3743], ["C", 0.0, 0.3333, 0.3743], ["H", 0.1667, 0.6667, 0.3503], ["H", 0.3333, 0.0, 0.3503], ["H", 0.1667, 0.1667, 0.3503], ["H", 0.3333, 0.5, 0.3503], ["H", 0.5, 0.8333, 0.3503], ["H", 0.5, 0.3333, 0.3503], ["H", 0.6667, 0.6667, 0.3503], ["H", 0.8333, 0.0, 0.3503], ["H", 0.6667, 0.1667, 0.3503], ["H", 0.8333, 0.5, 0.3503], ["H", 0.0, 0.8333, 0.3503], ["H", 0.0, 0.3333, 0.3503], ["Si", 0.0018, 0.4997, 0.9997], ["Si", 0.1688, 0.8336, 0.9996], ["Si", 0.0, 0.9944, 0.0005], ["Si", 0.167, 0.3305, 0.9994], ["Si", 0.335, 0.6688, 1.0], ["Si", 0.3356, 0.1669, 0.0016], ["Si", 0.4992, 0.4976, 0.0013], ["Si", 0.6651, 0.8312, 0.0019], ["Si", 0.5026, 0.0005, 0.9992], ["Si", 0.6683, 0.3324, 0.9986], ["Si", 0.8322, 0.6637, 0.0001], ["Si", 0.8406, 0.1688, 0.9978], ["C", 0.1687, 0.6678, 0.0136], ["C", 0.3354, 0.9999, 0.0141], ["C", 0.1659, 0.1635, 0.014], ["C", 0.3326, 0.4996, 0.0135], ["C", 0.5004, 0.8341, 0.0144], ["C", 0.5014, 0.3327, 0.0145], ["C", 0.6663, 0.6644, 0.0147], ["C", 0.8349, 0.9989, 0.0134], ["C", 0.6706, 0.1663, 0.0125], ["C", 0.8338, 0.4988, 0.0136], ["C", 0.0005, 0.8297, 0.0139], ["C", 0.0031, 0.3336, 0.0138], ["Si", 0.1671, 0.6671, 0.0561], ["Si", 0.3337, 0.9998, 0.0564], ["Si", 0.166, 0.1659, 0.0564], ["Si", 0.3326, 0.4999, 0.0562], ["Si", 0.4998, 0.8337, 0.0566], ["Si", 0.5006, 0.3332, 0.0566], ["Si", 0.6665, 0.6658, 0.0568], ["Si", 0.8338, 0.0002, 0.0561], ["Si", 0.6677, 0.1668, 0.0555], ["Si", 0.833, 0.4995, 0.056], ["Si", 0.0001, 0.8323, 0.0564], ["Si", 0.0005, 0.3333, 0.056], ["C", 0.1667, 0.5, 0.0704], ["C", 0.3333, 0.8333, 0.0704], ["C", 0.1667, 1.0, 0.0704], ["C", 0.3333, 0.3333, 0.0704], ["C", 0.5, 0.6667, 0.0704], ["C", 0.5, 0.1667, 0.0704], ["C", 0.6667, 0.5, 0.0704], ["C", 0.8333, 0.8333, 0.0704], ["C", 0.6667, 1.0, 0.0704], ["C", 0.8333, 0.3333, 0.0704], ["C", 0.0, 0.6667, 0.0704], ["C", 0.0, 0.1667, 0.0704], ["Si", 0.1667, 0.5, 0.1129], ["Si", 0.3333, 0.8333, 0.1129], ["Si", 0.1667, 1.0, 0.1129], ["Si", 0.3333, 0.3333, 0.1129], ["Si", 0.5, 0.6667, 0.1129], ["Si", 0.5, 0.1667, 0.1129], ["Si", 0.6667, 0.5, 0.1129], ["Si", 0.8333, 0.8333, 0.1129], ["Si", 0.6667, 1.0, 0.1129], ["Si", 0.8333, 0.3333, 0.1129], ["Si", 0.0, 0.6667, 0.1129], ["Si", 0.0, 0.1667, 0.1129], ["C", 0.1667, 0.6667, 0.127], ["C", 0.3333, 0.0, 0.127], ["C", 0.1667, 0.1667, 0.127], ["C", 0.3333, 0.5, 0.127], ["C", 0.5, 0.8333, 0.127], ["C", 0.5, 0.3333, 0.127], ["C", 0.6667, 0.6667, 0.127], ["C", 0.8333, 0.0, 0.127], ["C", 0.6667, 0.1667, 0.127], ["C", 0.8333, 0.5, 0.127], ["C", 0.0, 0.8333, 0.127], ["C", 0.0, 0.3333, 0.127], ["Si", 0.1667, 0.6667, 0.1693], ["Si", 0.3333, 0.0, 0.1693], ["Si", 0.1667, 0.1667, 0.1693], ["Si", 0.3333, 0.5, 0.1693], ["Si", 0.5, 0.8333, 0.1693], ["Si", 0.5, 0.3333, 0.1693], ["Si", 0.6667, 0.6667, 0.1693], ["Si", 0.8333, 0.0, 0.1693], ["Si", 0.6667, 0.1667, 0.1693], ["Si", 0.8333, 0.5, 0.1693], ["Si", 0.0, 0.8333, 0.1693], ["Si", 0.0, 0.3333, 0.1693], ["C", 1.0, 0.5, 0.1833], ["C", 0.1667, 0.8333, 0.1833], ["C", 0.0, 0.0, 0.1833], ["C", 0.1667, 0.3333, 0.1833], ["C", 0.3333, 0.6667, 0.1833], ["C", 0.3333, 0.1667, 0.1833], ["C", 0.5, 0.5, 0.1833], ["C", 0.6667, 0.8333, 0.1833], ["C", 0.5, 1.0, 0.1833], ["C", 0.6667, 0.3333, 0.1833], ["C", 0.8333, 0.6667, 0.1833], ["C", 0.8333, 0.1667, 0.1833], ["Si", 1.0, 0.5, 0.2257], ["Si", 0.1667, 0.8333, 0.2257], ["Si", 0.0, 0.0, 0.2257], ["Si", 0.1667, 0.3333, 0.2257], ["Si", 0.3333, 0.6667, 0.2257], ["Si", 0.3333, 0.1667, 0.2257], ["Si", 0.5, 0.5, 0.2257], ["Si", 0.6667, 0.8333, 0.2257], ["Si", 0.5, 1.0, 0.2257], ["Si", 0.6667, 0.3333, 0.2257], ["Si", 0.8333, 0.6667, 0.2257], ["Si", 0.8333, 0.1667, 0.2257], ["C", 0.1667, 0.6667, 0.2399], ["C", 0.3333, 0.0, 0.2399], ["C", 0.1667, 0.1667, 0.2399], ["C", 0.3333, 0.5, 0.2399], ["C", 0.5, 0.8333, 0.2399], ["C", 0.5, 0.3333, 0.2399], ["C", 0.6667, 0.6667, 0.2399], ["C", 0.8333, 0.0, 0.2399], ["C", 0.6667, 0.1667, 0.2399], ["C", 0.8333, 0.5, 0.2399], ["C", 0.0, 0.8333, 0.2399], ["C", 0.0, 0.3333, 0.2399], ["H", 0.1667, 0.6667, 0.2638], ["H", 0.3333, 0.0, 0.2638], ["H", 0.1667, 0.1667, 0.2638], ["H", 0.3333, 0.5, 0.2638], ["H", 0.5, 0.8333, 0.2638], ["H", 0.5, 0.3333, 0.2638], ["H", 0.6667, 0.6667, 0.2638], ["H", 0.8333, 0.0, 0.2638], ["H", 0.6667, 0.1667, 0.2638], ["H", 0.8333, 0.5, 0.2638], ["H", 0.0, 0.8333, 0.2638], ["H", 0.0, 0.3333, 0.2638], ["Ga", 0.501, 0.2662, 0.7359], ["Ti", 0.1339, 0.127, 0.7396], ["O", 0.6576, 0.8182, 0.9651], ["Ti", 0.5256, 0.6881, 0.6754], ["O", 0.1614, 0.219, 0.7025], ["Ti", 0.286, 0.1228, 0.8159], ["O", 0.8067, 0.622, 0.8009], ["O", 0.3672, 0.1579, 0.8571], ["Ti", 0.9704, 0.1847, 0.6825], ["Ti", 0.2268, 0.8733, 0.7718], ["O", 0.3471, 0.6852, 0.6502], ["N", 0.9708, 0.3396, 0.7072], ["O", 0.4816, 0.8023, 0.8062], ["O", 0.3654, 0.5303, 0.7], ["O", 0.3837, 0.063, 0.7505], ["O", 0.2367, 0.3419, 0.8641], ["Ga", 0.0344, 0.3715, 0.8168], ["O", 0.8533, 0.1718, 0.6512], ["O", 0.3233, 0.6225, 0.8581], ["O", 0.8373, 0.5094, 0.9123], ["Ga", 0.0195, 0.3571, 0.7477], ["O", 0.8571, 0.0289, 0.7042], ["O", 0.3829, 0.3254, 0.8074], ["O", 0.6769, 0.921, 0.8672], ["Ti", 0.3424, 0.3368, 0.9343], ["O", 0.0293, 0.4577, 0.8504], ["O", 0.1784, 0.8472, 0.9623], ["O", 0.3832, 0.8963, 0.8601], ["O", 0.2246, 0.4905, 0.7508], ["N", 0.4926, 0.8042, 0.9122], ["Ga", 0.8429, 0.8556, 0.7144], ["O", 0.4964, 0.3557, 0.6989], ["Ti", 0.6114, 0.8241, 0.7777], ["Ti", 0.4982, 0.6611, 0.937], ["Ga", 0.4905, 0.1577, 0.6726], ["N", 0.7754, 0.8922, 0.809], ["N", 0.6613, 0.3349, 0.9603], ["O", 0.6695, 0.6739, 0.92], ["O", 0.5182, 0.598, 0.7746], ["O", 0.3211, 0.9662, 0.696], ["Ga", 0.1635, 0.9936, 0.6752], ["O", 0.1068, 0.0552, 0.839], ["O", 0.1614, 0.834, 0.6508], ["O", 0.0112, 0.005, 0.6532], ["O", 0.4979, 0.3334, 0.9173], ["Ti", 0.337, 0.4313, 0.7742], ["O", 0.3372, 0.1704, 0.9642], ["Ga", 0.3108, 0.8161, 0.6724], ["O", 0.163, 0.7242, 0.8072], ["Ti", 0.4762, 0.9786, 0.728], ["O", 0.8204, 0.6662, 0.9628], ["O", 0.6833, 0.6877, 0.6967], ["O", 0.6461, 0.4108, 0.7566], ["O", 0.131, 0.0381, 0.7825], ["Ti", 0.6923, 0.4912, 0.9345], ["O", 0.1739, 0.6693, 0.913], ["O", 0.8241, 0.5227, 0.7017], ["Ga", 0.6739, 0.987, 0.9065], ["Ti", 0.3354, 0.3651, 0.6787], ["Ga", 0.9766, 0.6084, 0.7907], ["O", 0.649, 0.8241, 0.6494], ["O", 0.3375, 0.9962, 0.9183], ["Ti", 0.9799, 0.5027, 0.6894], ["O", 0.4886, 0.9992, 0.6507], ["O", 0.9997, 0.9767, 0.9626], ["N", 0.4952, 0.5131, 0.653], ["N", 0.3274, 0.1684, 0.6555], ["O", 0.5796, 0.163, 0.7105], ["O", 0.3206, 0.7985, 0.7504], ["O", 0.0096, 0.5066, 0.9642], ["O", 0.6508, 0.3352, 0.6523], ["O", 0.9272, 0.1706, 0.8197], ["Ga", 0.9976, 0.5018, 0.9247], ["O", 0.1713, 0.3309, 0.6519], ["Ga", 0.9796, 0.0345, 0.8058], ["O", 0.6332, 0.1255, 0.8379], ["O", 0.9664, 0.4278, 0.7825], ["Ga", 0.5188, 0.7282, 0.8726], ["Ga", 0.0067, 0.1915, 0.9344], ["O", 0.991, 0.4924, 0.6497], ["Ga", 0.1916, 0.014, 0.9408], ["N", 0.5653, 0.6053, 0.85], ["Ga", 0.2015, 0.1584, 0.8745], ["Ga", 0.7342, 0.0292, 0.8322], ["Ga", 0.7191, 0.7018, 0.8252], ["Ga", 0.2975, 0.6418, 0.723], ["O", 0.0433, 0.7454, 0.7607], ["O", 0.6139, 0.1239, 0.9026], ["O", 0.2346, 0.4442, 0.8073], ["Ti", 0.4953, 0.0819, 0.8653], ["O", 0.3376, 0.9971, 0.806], ["O", 0.4558, 0.8078, 0.7021], ["O", 0.1744, 0.316, 0.9625], ["O", 0.0365, 0.359, 0.9101], ["O", 0.6118, 0.9562, 0.7534], ["Ti", 0.6847, 0.5157, 0.6777], ["Ga", 0.5293, 0.1625, 0.9376], ["Ga", 0.3819, 0.4587, 0.8373], ["O", 0.8093, 0.6393, 0.6494], ["O", 0.8633, 0.1749, 0.9619], ["Ga", 0.1588, 0.4582, 0.8773], ["O", 0.3248, 0.2813, 0.7494], ["N", 0.1678, 0.1532, 0.9159], ["Ti", 0.3223, 0.8143, 0.9314], ["O", 0.8471, 0.002, 0.9185], ["O", 0.0524, 0.9458, 0.7146], ["O", 0.3511, 0.6857, 0.9628], ["O", 0.4965, 0.9984, 0.9622], ["O", 0.3607, 0.4989, 0.9161], ["Ga", 0.3188, 0.757, 0.8302], ["O", 0.0305, 0.1931, 0.7593], ["Ga", 0.6975, 0.5931, 0.7634], ["O", 0.4909, 0.4935, 0.964], ["O", 0.7609, 0.7828, 0.7519], ["O", 0.1617, 0.6533, 0.6989], ["Ga", 0.816, 0.8381, 0.9425]]}, "definitions": "The barrier for holes is the channel's valence edge less the insulator's, and that for electrons is the insulator's conduction edge less the channel's. By our own rule, the glass's valence edge passes over one filled level for every 20 anions, which in oxides usually puts it 0.2 to 0.7 eV under the highest, and with nitrogen can put it further. Its conduction edge passes over up to as many empty levels that are spread over fewer than ten atoms.", "run_times": ["r²SCAN and HSE06 on the channel's crystal (8 atoms): 8 s on 16 vCPUs (Intel Xeon).", "melt, quench and vibrations of the glass with PET-MAD, 6 runs (118 atoms): 2,036 to 2,342 s each on 4 vCPUs (AMD EPYC).", "r²SCAN relaxation of the glass in the DFT code, 6 runs (118 atoms): 258 to 936 s each on 16 vCPUs (Intel Xeon).", "levels of the glass in the DFT code, once with HSE06 and twice with dielectric-dependent PBE0, 6 runs (118 atoms): 484 to 1,253 s each on 16 vCPUs (AMD EPYC, Intel Xeon).", "melt and quench of the insulator on the channel with PET-MAD, 10 runs (284 atoms): 978 to 1,568 s each on 16 vCPUs (AMD EPYC).", "r²SCAN relaxation of the stack in the DFT code, 10 runs (380 atoms): 224 to 611 s each on 16 vCPUs (Intel Xeon)."]}